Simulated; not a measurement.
{"formula": "CrRhZnGa", "space_group": "F-43m", "property": "magnetocrystalline anisotropy and orbital moments", "method": {"name": "r²SCAN with spin–orbit coupling, by second variation with a local stand-in for r²SCAN's exchange–correlation kernel in the spins' response", "program": "dft", "known_error": "We haven't tested its orbital moments against measurements."}, "notes": ["Orbital moments are means over a site's atoms, within atomic spheres, in second variation, and positive where parallel to the atom's spin.", "The finest k-mesh has 729 points, with 43 empty bands and a smearing of 0.1 eV.", "The remaining notes are on the crystal's structure and ground state.", "r²SCAN puts the magnetic metals Cr, Fe and Co too low in energy beside many of their compounds, so one that has been made can seem unstable, most of all where that element is among its competing phases.", "r²SCAN can give a metal moments that are too large, or that the real one lacks, and can choose the wrong order."], "values": {"anisotropy_constant_MJ_per_m3": null, "spin_magnetisation_T": 0.7, "orbital_moments_μB": {"spins along a": {"Cr": -0.008}}}, "structure": {"cell": {"a": 6.03}, "sites": [["Cr", "4a", 0, 0, 0], ["Rh", "4b", 0.5, 0.5, 0.5], ["Zn", "4c", 0.25, 0.25, 0.25], ["Ga", "4d", 0.75, 0.75, 0.75]], "relaxed_in": "r²SCAN", "starting_structure": "a calculated one from the Open Quantum Materials Database"}, "ground_state": {"method": "r²SCAN", "program": "dft", "energy_above_hull_meV_per_atom": 35, "magnetic_order": "ferromagnetic"}, "notes_on_the_results": {"notes": ["Spin–orbit coupling is added to the collinear state by second variation. In r²SCAN the spin moments within atomic spheres are Cr 3.20, Ga −0.06 μB.", "The crystal and its order are cubic, so to second order in the coupling no direction is favoured. The fourth-order constant that is left isn't calculated. In a metal it is usually some hundredths of a MJ/m³, but can be much more where an atom has a large orbital moment."]}, "run_times": {"this_property": ["r²SCAN single point with force-theorem magnetic anisotropy (4 atoms, 9×9×9 k-mesh, spin-polarised): 37 s on 4 vCPUs (Intel Xeon)."]}}